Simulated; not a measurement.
{"formula": "CaY3Mg8", "space_group": "P3m1", "property": "plasma frequency and Fermi velocity", "method": {"name": "r²SCAN", "program": "The DFT code and BoltzTraP2 26.3.1", "known_error": "In our tests on 28 metals, its plasma frequencies missed the measured ones by 13% in the median and were mostly too high, most of all in the magnets Fe and FeSn, at 1.7 and 2.6 times the measured."}, "notes": ["BoltzTraP2 interpolated the bands from 1585 irreducible k-points. The sums over the Fermi surface are at 300 K, without spin–orbit coupling. The plasma frequency is Drude's, unscreened. All electrons are taken to have one mean free path λ, which isn't calculated. Correlations that make electrons heavier are left out."], "values": {"plasma_frequency_eV": 2.83, "rms_fermi_velocity_1e5_m_per_s": 3.27, "resistivity_times_mean_free_path_1e-16_ohm_m2": 21.2, "lowest_plasma_frequency_eV": 2.4, "highest_plasma_frequency_eV": 3.02, "resistivity_times_mean_free_path_along_best_axis_1e-16_ohm_m2": 19.1, "resistivity_times_mean_free_path_along_worst_axis_1e-16_ohm_m2": 27.5}, "structure": {"cell": {"a": 6.089, "c": 9.92}, "sites": [["Ca", "1a", 0, 0, 0], ["Y", "1a", 0, 0, 0.3769], ["Y", "1b", "1/3", "2/3", 0.5003], ["Y", "1b", "1/3", "2/3", 0.8685], ["Mg", "1c", "2/3", "1/3", 0.4338], ["Mg", "1c", "2/3", "1/3", 0.9351], ["Mg", "3d", 0.4956, 0.5044, 0.1888], ["Mg", "3d", 0.8364, 0.1636, 0.6836]], "relaxed_in": "r²SCAN", "starting_structure": "a calculated one from the Alexandria database"}, "ground_state": {"method": "r²SCAN", "program": "dft", "energy_above_hull_meV_per_atom": 7, "magnetic_order": "none"}, "notes_on_the_results": {"notes": ["The plasma frequency is 3.02 eV in the ab plane and 2.40 along c, with a root mean square of 2.83. On their own k-mesh, these sums have 0.76 states per eV and atom at the Fermi level.", "The resistivity times λ is 19.1 × 10⁻¹⁶ Ω m² in the ab plane and 27.5 along c, with a harmonic mean of 21.2."]}, "run_times": {"this_property": ["r²SCAN single point with band energies, 9 runs (12 atoms, 196 k-points): from 11 s (bands at 38 k-points) to 85 s (bands at 1,585 k-points) on 16 vCPUs (AMD EPYC), summing to 4.7 min.", "BoltzTraP2, band interpolation and Boltzmann transport, 5 runs (12 atoms, 11 bands): from 3 s (38 irreducible k-points) to 15 s (1,585 irreducible k-points) on 4 vCPUs (Intel Xeon), summing to 31 s.", "Together these used 77 vCPU-minutes."]}}